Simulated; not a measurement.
{"formula": "C12H22Er2O23", "space_group": "P1", "property": "effective masses", "method": {"name": "r²SCAN+rVV10 without spin–orbit coupling or phonons, as the bare bands' conductivity masses, averaged over each edge's carriers at 300 K", "program": "Our DFT code and BoltzTraP2 26.3.1"}, "notes": ["A carrier's mass is the harmonic mean over directions.", "The distance to the next band is the least at one k-point, among the states within 0.1 eV of the edge.", "A density-of-states mass gives the effective density of states at 300 K, and can lie under the conductivity mass where a band isn't parabolic.", "Real 4f levels, which are left out, can lie within the gap, and then take the place of a band edge.", "Values are capped at 50 mₑ. A heavier mass is only rough, and the interpolation's noise can make it far too light.", "Coordinates of k are in the reciprocal axes of the conventional cell.", "The remaining notes are on the crystal's structure and ground state.", "Er is calculated as trivalent, with its 4f electrons held in the core, so their moment and levels are left out. Its PAW file is pslibrary's, regenerated with an added f projector that was set by agreement with VASP.", "The gap in r²SCAN+rVV10 is usually too narrow, but the 4f levels that are left out, above all Pr's and Tb's, can really lie inside a wide gap, and make the real one narrower still."], "caution": "Some of these results are doubtful; see the notes after them.", "values": {"electron_mass_mₑ": 7.8, "electron_masses_by_direction_mₑ": {"at 2° from a": 4.2, "at 27° from [011]": 9.8, "at 12° from [01−1]": 25}, "electron_density_of_states_mass_mₑ": 5.8, "effective_density_of_conduction_states_at_300_K_per_cm3": 3.5e+20, "conduction_bottom_at": "zone-boundary point k = (0.5, 0, 0)", "distance_to_the_next_conduction_band_eV": 0.02, "hole_mass_mₑ": 18, "hole_masses_by_direction_mₑ": {"at 8° from [1−10]": 8.2, "at 28° from [110]": 36, "at 8° from c": "over 50"}, "hole_density_of_states_mass_mₑ": 13, "effective_density_of_valence_states_at_300_K_per_cm3": 1.2e+21, "valence_top_at": "near k = (0.23, −0.22, 0.26)", "distance_to_the_next_valence_band_eV": 0.01}, "structure": {"cell": {"a": 5.925, "b": 7.285, "c": 12.824, "alpha": 102.27, "beta": 101, "gamma": 91.17}, "sites": [["Er", "1a", 0.0026, 0.005, -0.0035], ["Er", "1a", 0.0387, 0.6332, 0.3601], ["H", "1a", -0.0712, 0.4041, 0.7618], ["H", "1a", 0.218, 0.663, 0.8968], ["H", "1a", 0.1688, 0.0529, 0.4369], ["H", "1a", 0.1973, 0.0479, 0.7483], ["H", "1a", 0.2951, 0.1766, 0.6148], ["H", "1a", 0.2193, 0.822, 0.1622], ["H", "1a", 0.2882, 0.351, 0.5554], ["H", "1a", 0.4141, 0.8339, 0.9518], ["H", "1a", 0.3737, 0.7743, 0.7452], ["H", "1a", 0.5014, 0.1045, 0.4125], ["H", "1a", 0.5263, 0.1453, 0.2395], ["H", "1a", 0.5248, 0.5843, 0.1156], ["H", "1a", 0.5731, 0.4307, 0.94], ["H", "1a", 0.6182, 0.5122, 0.3996], ["H", "1a", 0.7371, 0.213, 0.6157], ["H", "1a", 0.659, 0.7008, 0.6304], ["H", "1a", 0.8321, 0.3252, 0.191], ["H", "1a", 0.8045, 0.9275, 0.5665], ["H", "1a", 0.9657, 0.288, 0.5942], ["H", "1a", 0.7719, 0.4328, 0.4943], ["H", "1a", 0.8771, 0.5846, 0.8387], ["H", "1a", 0.922, 0.3682, 0.9284], ["C", "1a", 0.1749, 0.2043, 0.2474], ["C", "1a", 0.2223, 0.7554, 0.5787], ["C", "1a", 0.3676, 0.0684, 0.2421], ["C", "1a", 0.3855, 0.8547, 0.683], ["C", "1a", 0.4014, 0.9945, 0.3474], ["C", "1a", 0.5152, 0.1911, 0.0052], ["C", "1a", 0.5335, 0.8162, 0.3432], ["C", "1a", 0.6323, 0.8485, 0.6641], ["C", "1a", 0.66, 0.3662, 0.0053], ["C", "1a", 0.6855, 0.5134, 0.1135], ["C", "1a", 0.7959, 0.9046, 0.774], ["C", "1a", 0.8779, 0.6547, 0.1135], ["O", "1a", -0.0012, 0.1629, 0.1709], ["O", "1a", 0.056, 0.6686, 0.188], ["O", "1a", 0.0527, 0.837, 0.5377], ["O", "1a", 0.1851, 0.9558, 0.3728], ["O", "1a", 0.1954, 0.3432, 0.3249], ["O", "1a", 0.2163, 0.2288, 0.554], ["O", "1a", 0.2521, 0.7985, 0.9178], ["O", "1a", 0.2652, 0.5934, 0.5318], ["O", "1a", 0.3071, 0.2086, 0.0091], ["O", "1a", 0.3082, 0.9261, 0.1452], ["O", "1a", 0.3401, 0.0449, 0.72], ["O", "1a", 0.4269, 0.6724, 0.3541], ["O", "1a", 0.6165, 0.0408, 0.0009], ["O", "1a", 0.6598, 0.9615, 0.5901], ["O", "1a", 0.7399, 0.4381, 0.2076], ["O", "1a", 0.7385, 0.8243, 0.3319], ["O", "1a", 0.7742, 0.8034, 0.8409], ["O", "1a", 0.772, 0.4709, 0.4258], ["O", "1a", 0.8216, 0.3307, 0.6171], ["O", "1a", 0.8551, 0.7421, 0.0391], ["O", "1a", 0.8785, 0.3104, 0.9867], ["O", "1a", 0.9401, 0.0435, 0.799], ["O", "1a", 0.9713, 0.4752, 0.8377]], "relaxed_in": "r²SCAN+rVV10", "starting_structure": "a measured one from the Crystallography Open Database"}, "ground_state": {"method": "r²SCAN+rVV10", "program": "our DFT code", "energy_above_hull_meV_per_atom": 96, "magnetic_order_without_4f_moments": "none"}, "notes_on_the_results": {"notes": ["The valence band comes within 0.02 eV of its top at the zone-boundary point k = (0.5, 0, 0) too.", "Holes, whose edge lies at a point near k = (0.23, −0.22, 0.26): 8.22 mₑ at 8° from [1−10], 36.2 at 28° from [110] and 51 at 8° from c, with a harmonic mean of 17.7. Their band comes within 0.02 eV of that edge at the zone-boundary point k = (0.5, 0, 0), where the gap counts as direct. Their density-of-states mass, with all bands and valleys, is 13.3 mₑ. At the edge's own wavevector, the next band lies 0.11 eV lower. Among the states within 0.1 eV of the edge, that vertical distance falls to about 0.01 eV."], "on_the_method": {"known_error": "We have no test on bands as narrow as its electrons' and holes', whose masses depend strongly on the functional, and whose real carriers often hop as small polarons."}}, "run_times": {"this_property": ["Our DFT code, r²SCAN+rVV10 single point with band energies, 6 runs (59 atoms, 24 k-points): from 20 s (bands at 1 k-point) to 2.0 min (bands at 320 k-points) on 16 vCPUs, summing to 7.7 min.", "BoltzTraP2, band interpolation and Boltzmann transport (59 atoms, 9 bands, 329 irreducible k-points): 5 s on 4 vCPUs (Intel Xeon).", "Together these used 2.1 vCPU-hours."]}}